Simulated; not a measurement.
{"formula": "Sr2Ir3PdSb4", "space_group": "P-4m2", "property": "optical response and colour of a metal", "method": {"name": "r²SCAN", "program": "dft", "known_error": "In our tests on 21 metals, its reflectance near 633 nm missed the measured one by 4 percentage points in the median, but by 19 to 28 in copper, TiN and AuAl₂, and in an earlier test by 38 in VN."}, "notes": ["The spectrum is that of independent particles, without local fields or spin–orbit coupling. The free electrons' damping isn't calculated, but taken as 0.1 eV. The transitions between bands are smeared by 0.1 eV, and their lifetimes, which would smooth peaks and dips, are left out.", "A reflectance is a flat surface's at normal incidence, and the colour is that of its mirror reflection in daylight. They and ε are means over polarisations. The film is free-standing and has that mean ε, and the sunlight is AM1.5G. The sphere is far smaller than the wavelength, and a value for a range is a mean over photon energy.", "The lowest plasmon is taken as the first energy at which ε₁ rises through zero with an ε₂ under 2, or under 5 if that zero is sharp. The strongest peak of energy loss can lie far higher. Over 8 eV ε₁ often grazes zero, so the plasmon can be many eV wide, and another zero could have counted. Its energy hasn't been tested against measurement."], "structure": {"cell": {"a": 4.655, "c": 10.369}, "sites": [["Sr", "2g", 0, 0.5, 0.2489], ["Ir", "1a", 0, 0, 0], ["Ir", "2g", 0, 0.5, 0.6196], ["Pd", "1b", 0.5, 0.5, 0], ["Sb", "1c", 0.5, 0.5, 0.5], ["Sb", "1d", 0, 0, 0.5], ["Sb", "2g", 0, 0.5, 0.8714]], "relaxed_in": "r²SCAN", "starting_structure": "a calculated one from the Alexandria database"}, "values": {"unscreened_plasma_energy_of_free_electrons_eV": 3.9, "least_unscreened_plasma_energy_over_polarisations_eV": 2.52, "polarisation_of_plasmon_and_onset": "across c", "lowest_plasmon_eV": 15.09, "interband_onset_eV": null, "reflectance_percent": {"450 nm": 37, "550 nm": 41, "633 nm": 51, "650 nm": 55}, "permittivity_at_633_nm": {"ε1": -4.4, "ε2": 8.2}, "interband_ε2": {"0.5 eV": 48, "0.75 eV": 53, "1 eV": 29, "1.25 eV": 24, "1.5 eV": 19, "2 eV": 7.8, "3 eV": 6.9, "5 eV": 7.5}, "plasmonic_quality_−ε1/ε2_at_633_nm": 0.53, "colour_CIELAB": {"L*": 71, "a*": 4, "b*": 6, "C*": 7}, "sunlight_absorbed_by_an_opaque_piece_percent": 43, "daylight_through_a_10_nm_film_percent": 46, "width_of_hyperbolic_range_eV": 0.0, "absorption_of_a_small_sphere_in_water_um2_per_um3": {"400 to 700 nm": 27, "700 to 1350 nm": 6.7}, "mean_interband_ε2_from_800_to_2500_nm": 34}, "ground_state": {"method": "r²SCAN", "program": "dft", "energy_above_hull_meV_per_atom": 17, "magnetic_order": "none"}, "notes_on_the_results": {"notes": ["The free electrons' plasma energy is 3.90 eV (4.4 across c and 2.5 along c). The plasmon is given for light polarised across c, where the crystal conducts best. That polarisation's ε₁ first rises through zero at 2.09 eV, but with an ε₂ of 7.4 that is too damped to count as a plasmon. The lowest zero that is sharp, or has little loss, is the plasmon at 15.09 eV.", "Up to 8 eV, the mean ε₂ of the transitions between bands has a local peak of 9.5 at 6.0 eV. For light polarised across c, the ε₂ of the transitions between bands is already over 1 at 0.3 eV, the lowest energy that is looked at, so no onset is given. A clear window, in which it stays under 1 just above the plasmon, is looked for only where the plasmon lies under 5 eV.", "At 633 nm, by axis, ε is −2.1 + 7.2i across c and −8.9 + 10i along c. Depending on the polarisation, it reflects 44% across c and 65% along c, a contrast of 21 points.", "The absorption of a small sphere of it in water has no strong, clear peak between 0.5 and 5 eV. The sphere's plasmon needs ε₁ near −3.5 and a small ε₂.", "From 6.07 eV to 7.78 eV, ε₁ is negative for one polarisation and positive for another, and that is the widest of several such stretches. But to count as hyperbolic it has to be larger in size than ε₂ in both, and no such range is 0.05 eV wide. Within that stretch it comes nearest at 6.45 eV, where ε is −1.3 + 7.4i across c and 1.0 + 5.7i along c."]}, "run_times": {"this_property": ["r²SCAN single point with independent-particle optics (10 atoms, 294 k-points, 147-point k-mesh for the optics, 172 bands, k·p interpolation between the k-points): 2.4 min on 4 vCPUs (AMD EPYC)."]}}